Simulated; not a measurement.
{"formula": "BiGaAlSe4", "space_group": "P4/nnc", "property": "relaxed structure and formation energy", "method": {"name": "r²SCAN+rVV10", "program": "dft"}, "notes": ["A learned potential took the relaxation's first steps, and DFT finished it. No distortion of lower symmetry was looked for, except any that an order of spins or orbitals brings, so the crystal may be unstable against one.", "The values with spin–orbit coupling rest on a further run, with no atom moved. All the others leave it out. In our tests on four compounds of Pb, formation energies lay 0.12 eV per atom below measured enthalpies on average without the coupling, and 0.03 below with it.", "The hull is built from a list of measured and predicted phases of these elements, in the same method. Most of those were relaxed by a learned potential and then loosely by DFT, which in a few left the potential's cell as it was.", "Without spin–orbit coupling, which lowers free atoms of Tl, Pb, Bi and Po, the cohesive energy is too high.", "Our list of phases has no other structure of this formula, so none was compared.", "Without spin–orbit coupling, the gap in r²SCAN+rVV10 of a compound of Pb, Bi or Po can be far wider than the real one, as it is in PbTe and Bi₂Te₃.", "With spin–orbit coupling a gap in r²SCAN+rVV10 is usually too narrow, so it needn't be nearer the real one than the gap without."], "caution": "Some of these results are doubtful; see the notes after them.", "values": {"formation_energy_eV_per_atom": -0.74, "energy_above_hull_meV_per_atom": 2, "cohesive_energy_eV_per_atom": 3.62, "band_gap_eV": 2.48, "gap_is_direct": true, "least_direct_gap_eV": 2.48, "density_g_per_cm3": 5.47, "volume_Å3_per_atom": 26.98, "magnetic_order": "none", "formation_energy_with_spin_orbit_eV_per_atom": -0.713, "band_gap_with_spin_orbit_eV": 1.71, "least_direct_gap_with_spin_orbit_eV": 1.89, "dimensions_of_bonding": 3, "is_polar": false, "nearest_neighbours_Å": {"Al–Se": 2.41, "Ga–Se": 2.42, "Bi–Se": 2.96}, "neighbours": {"Bi": "4 Se at 2.96 Å and 1 Bi at 3.16 Å [BiSe₄, flat, with angles of 90 and 180°]", "Ga": "4 Se at 2.42 Å [GaSe₄ tetrahedron, angles 99 to 118°]", "Al": "4 Se at 2.41 Å [AlSe₄ tetrahedron, angles 100 to 115°]", "Se": "1 Al at 2.41 Å, 1 Ga at 2.42 Å (Al–Se–Ga 81°) and 1 Bi at 2.96 Å"}, "shortest_distances_of_other_pairs_Å": {"Ga–Al": 3.12}, "lowest_mixture_of_other_formulas": [{"formula": "BiAl2Se4", "space_group": "P4/nnc", "share_of_atoms": 0.5, "formation_energy_eV_per_atom": -0.854, "structure_is_from": "the Materials Project"}, {"formula": "BiGa2Se4", "space_group": "P4/nnc", "share_of_atoms": 0.5, "formation_energy_eV_per_atom": -0.629, "structure_is_from": "the Materials Project"}], "energy_above_that_mixture_meV_per_atom": 2}, "structure": {"origin_choice": 2, "cell": {"a": 7.779, "c": 12.482}, "sites": [["Bi", "4e", 0.25, 0.25, 0.1234], ["Ga", "4c", 0.25, 0.75, 0.75], ["Al", "4d", 0.25, 0.75, 0], ["Se", "16k", 0.0768, 0.5889, 0.1245]], "relaxed_in": "r²SCAN+rVV10", "before_relaxation": {"source": "a calculated one from the Open Quantum Materials Database", "space_group": "P4/nnc", "origin_choice": 2, "cell": {"a": 7.949, "c": 12.671}, "sites": [["Bi", "4e", 0.25, 0.25, 0.1248], ["Ga", "4c", 0.25, 0.75, 0.75], ["Al", "4d", 0.25, 0.75, 0], ["Se", "16k", 0.0818, 0.5873, 0.124]]}}, "notes_on_the_results": {"notes": ["Through its 4 Se, Bi shares corners with 4 Ga and 4 Al. Through its 4 Se, Ga shares edges with 2 Al, and corners with 4 Bi. Through its 4 Se, Al shares edges with 2 Ga, and corners with 4 Bi.", "The formation energy is relative to rhombohedral Bi, α-Ga, fcc Al and trigonal Se.", "The relaxed crystal is itself among the listed phases, one from OQMD.", "No moments survive from a start with parallel spins.", "The band gap is direct, at A. The valence bands are as high at M, to within 0.01 eV.", "Its band edges weren't searched for again with spin–orbit coupling, so its gap with that may be too wide."], "on_the_method": {"known_error": "On compounds with a large volume per atom in our tests, it missed measured formation enthalpies by 0.06 eV per atom and volumes by 1.7% on average. Its competing phases and elements may have used any of our builds. Put on one zero, their energies agreed within 0.13 meV per atom in nine of ten, but about one magnetic run in fifty ended in another state."}}, "run_times": {"relaxation_and_ground_state": ["The learned potential PET-MAD, first guess at the structure, which DFT may not use (28 atoms): 10 s on 4 vCPUs (AMD EPYC).", "r²SCAN+rVV10 single point, 2 runs (28 atoms): 14 s (18 k-points, spin-polarised) and 15 s (75 k-points) on 16 vCPUs (AMD EPYC).", "r²SCAN+rVV10 single point (28 atoms, 8 k-points): 14 s on 4 vCPUs (AMD EPYC).", "r²SCAN+rVV10 relaxation (28 atoms, 18 k-points, 7 steps): 18 s on 16 vCPUs (AMD EPYC).", "r²SCAN+rVV10 single point with band energies, 2 runs (28 atoms, 18 k-points): 13 s (bands at 13 k-points) and 22 s (bands at 24 k-points) on 16 vCPUs (AMD EPYC).", "r²SCAN+rVV10+SOC single point with band energies (28 atoms, 8 k-points, bands at 10 k-points): 32 s on 16 vCPUs (AMD EPYC).", "Together these used 32 vCPU-minutes."]}}